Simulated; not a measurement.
{"series": "Permittivity and gap: perovskite LaMO₃, as a (111) film at −2% biaxial strain", "what_changes": "M", "about": "These values are gathered from the members' own records, and the series may have further members that aren't given here. A pair of members is compared in the methods that have both. The methods disagree on it if two put it in opposite orders, each by more than any stated margin, and it's otherwise too close to tell if one is within that margin. Signs are counted likewise. A percentage is null where the mean size is within the margin. Agreement between methods doesn't show that they're right.", "quantities": [{"quantity": "1000 over the static permittivity normal to the film", "methods_and_checks": ["DFT in VASP at 0 K, in small ordered cells, from structures that the learned potential PET-MAD proposed. Each functional has its own relaxations. A ferroelectric cell's permittivity is that of one frozen domain. So a dopant or strain that makes it more polar can lower it here, and yet raise it at room temperature, by bringing the Curie point nearer. No such permittivity has a check against measurements. Of the checks against measurements that bear on such cells, r²SCAN+rVV10 passed 2 and missed 1, as the members' records say."], "members": [{"member": "Al", "note": "Its own record lists a doubt.", "r²SCAN+rVV10": 39.6, "PBEsol": 39.9, "LDA": 41.4}, {"member": "Lu", "r²SCAN+rVV10": 35.5, "PBEsol": 32.9, "LDA": 35.6}, {"member": "Sc", "r²SCAN+rVV10": 35.4, "PBEsol": 33.9, "LDA": 35.8}], "agreement": {"margin": 0.5, "all methods": {"on_each_member's_sign": {"agree": 3, "disagree": 0}, "on_each_pair's_order": {"agree": 2, "disagree": 0, "too_close_to_tell": 1}}, "PBEsol against r²SCAN+rVV10": {"on_each_member's_sign": {"agree": 3, "disagree": 0}, "on_each_pair's_order": {"agree": 2, "disagree": 0, "too_close_to_tell": 1}, "mean_difference": -1.27, "mean_absolute_difference_as_percent_of_the_mean_size": 4.0, "mean_absolute_difference_in_changes_between_members_as_percent_of_their_mean_size": 69.0}, "LDA against r²SCAN+rVV10": {"on_each_member's_sign": {"agree": 3, "disagree": 0}, "on_each_pair's_order": {"agree": 2, "disagree": 0, "too_close_to_tell": 1}, "mean_difference": 0.767, "mean_absolute_difference_as_percent_of_the_mean_size": 2.1, "mean_absolute_difference_in_changes_between_members_as_percent_of_their_mean_size": 40.5}}}, {"quantity": "1000 over the mean static permittivity", "methods_and_checks": ["DFT in VASP at 0 K, in small ordered cells, from structures that the learned potential PET-MAD proposed. Each functional has its own relaxations. A ferroelectric cell's permittivity is that of one frozen domain. So a dopant or strain that makes it more polar can lower it here, and yet raise it at room temperature, by bringing the Curie point nearer. No such permittivity has a check against measurements. Of the checks against measurements that bear on such cells, r²SCAN+rVV10 passed 2 and missed 1, as the members' records say."], "members": [{"member": "Al", "note": "Its own record lists a doubt.", "r²SCAN+rVV10": 43.0, "PBEsol": 42.2, "LDA": 44.2}, {"member": "Lu", "r²SCAN+rVV10": 36.9, "PBEsol": 34.4, "LDA": 36.6}, {"member": "Sc", "r²SCAN+rVV10": 36.7, "PBEsol": 34.7, "LDA": 36.5}], "agreement": {"margin": 0.5, "all methods": {"on_each_member's_sign": {"agree": 3, "disagree": 0}, "on_each_pair's_order": {"agree": 2, "disagree": 0, "too_close_to_tell": 1}}, "PBEsol against r²SCAN+rVV10": {"on_each_member's_sign": {"agree": 3, "disagree": 0}, "on_each_pair's_order": {"agree": 2, "disagree": 0, "too_close_to_tell": 1}, "mean_difference": -1.77, "mean_absolute_difference_as_percent_of_the_mean_size": 4.5, "mean_absolute_difference_in_changes_between_members_as_percent_of_their_mean_size": 27.0}, "LDA against r²SCAN+rVV10": {"on_each_member's_sign": {"agree": 3, "disagree": 0}, "on_each_pair's_order": {"agree": 2, "disagree": 0, "too_close_to_tell": 1}, "mean_difference": 0.233, "mean_absolute_difference_as_percent_of_the_mean_size": 1.5, "mean_absolute_difference_in_changes_between_members_as_percent_of_their_mean_size": 23.8}}}, {"quantity": "the permittivity between fields of ±1 MV/cm normal to the film", "methods_and_checks": ["DFT in VASP at 0 K, in small ordered cells, from structures that the learned potential PET-MAD proposed. Each functional has its own relaxations. For such cells it has no check against measurements."], "members": [{"member": "Al", "note": "Its own record lists a doubt.", "r²SCAN+rVV10": 25.3, "PBEsol": 25.1, "LDA": 24.2}, {"member": "Lu", "r²SCAN+rVV10": 28.2, "PBEsol": 30.6, "LDA": 28.4}, {"member": "Sc", "r²SCAN+rVV10": 28.0, "PBEsol": 29.8, "LDA": 28.0}], "agreement": {"margin": 0.8, "all methods": {"on_each_member's_sign": {"agree": 3, "disagree": 0}, "on_each_pair's_order": {"agree": 2, "disagree": 0, "too_close_to_tell": 1}}, "PBEsol against r²SCAN+rVV10": {"on_each_member's_sign": {"agree": 3, "disagree": 0}, "on_each_pair's_order": {"agree": 2, "disagree": 0, "too_close_to_tell": 1}, "mean_difference": 1.33, "mean_absolute_difference_as_percent_of_the_mean_size": 5.4, "mean_absolute_difference_in_changes_between_members_as_percent_of_their_mean_size": 89.7}, "LDA against r²SCAN+rVV10": {"on_each_member's_sign": {"agree": 3, "disagree": 0}, "on_each_pair's_order": {"agree": 2, "disagree": 0, "too_close_to_tell": 1}, "mean_difference": -0.3, "mean_absolute_difference_as_percent_of_the_mean_size": 1.6, "mean_absolute_difference_in_changes_between_members_as_percent_of_their_mean_size": 44.8}}}, {"quantity": "the gap, in eV", "methods_and_checks": ["DFT in VASP at 0 K, in small ordered cells, from structures that the learned potential PET-MAD proposed. Each functional has its own relaxations, but for the hybrids and any G₀W₀, which are on the r²SCAN+rVV10 structures. Of the checks against measurements that bear on such cells, HSE06 passed 1 and missed none, as the members' records say."], "members": [{"member": "Al", "note": "Its own record lists a doubt.", "r²SCAN+rVV10": 4.16, "PBEsol": 3.68, "LDA": 3.64, "HSE06": 5.13, "dielectric-dependent hybrid": 5.51}, {"member": "Lu", "r²SCAN+rVV10": 5.11, "PBEsol": 4.49, "LDA": 4.43, "HSE06": 6.52, "dielectric-dependent hybrid": 6.9}, {"member": "Sc", "r²SCAN+rVV10": 4.49, "PBEsol": 3.9, "LDA": 3.86, "HSE06": 5.85, "dielectric-dependent hybrid": 6.03}], "agreement": {"margin": 0.02, "all methods": {"on_each_member's_sign": {"agree": 3, "disagree": 0}, "on_each_pair's_order": {"agree": 3, "disagree": 0}}, "PBEsol against r²SCAN+rVV10": {"on_each_member's_sign": {"agree": 3, "disagree": 0}, "on_each_pair's_order": {"agree": 3, "disagree": 0}, "mean_difference": -0.563, "mean_absolute_difference_as_percent_of_the_mean_size": 12.3, "mean_absolute_difference_in_changes_between_members_as_percent_of_their_mean_size": 14.7}, "LDA against r²SCAN+rVV10": {"on_each_member's_sign": {"agree": 3, "disagree": 0}, "on_each_pair's_order": {"agree": 3, "disagree": 0}, "mean_difference": -0.61, "mean_absolute_difference_as_percent_of_the_mean_size": 13.3, "mean_absolute_difference_in_changes_between_members_as_percent_of_their_mean_size": 16.8}, "HSE06 against r²SCAN+rVV10": {"on_each_member's_sign": {"agree": 3, "disagree": 0}, "on_each_pair's_order": {"agree": 3, "disagree": 0}, "mean_difference": 1.25, "mean_absolute_difference_as_percent_of_the_mean_size": 27.2, "mean_absolute_difference_in_changes_between_members_as_percent_of_their_mean_size": 46.3}, "dielectric-dependent hybrid against r²SCAN+rVV10": {"on_each_member's_sign": {"agree": 3, "disagree": 0}, "on_each_pair's_order": {"agree": 3, "disagree": 0}, "mean_difference": 1.56, "mean_absolute_difference_as_percent_of_the_mean_size": 34.0, "mean_absolute_difference_in_changes_between_members_as_percent_of_their_mean_size": 46.3}}}]}